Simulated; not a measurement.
{"property": "core-level binding energies and their shifts (XPS)", "surface": "bare TiN(100)", "species": "TiBr4 (titanium tetrabromide), adsorbed whole. Its Ti is bonded to 1 N of the surface; 4 of its Br are each bonded to 1 Ti of the surface.", "structure_from": "r²SCAN+rVV10 in our DFT code relaxed it, after a search with a learned potential. It's the lowest structure found in which the adsorbate stays whole, and its reactions, which may lead lower, weren't searched for. In that functional it lies at -4.34 eV from the clean slab and the free adsorbate.", "series": ["Core levels after adsorption of compounds of Ti on bare TiN(100), changing the ligands", "Core levels after adsorption of the compounds MBr4 on bare TiN(100), changing the central atom M", "Core levels after adsorption of TiBr4 on the metals, nitrides and oxides that meet in selective deposition, changing the surface"], "slab": "The slab was cut from the bulk crystal, with 4 atomic layers. The lowest 2 are held at the bulk's places. Here its cell has 53 Ti, 52 N and 4 Br in all, on 1.16 nm², which makes 0.86 of the added species per nm².", "definition": "A binding energy is the energy that takes one electron out of that atom's core shell, with the other electrons relaxed and the nuclei held, as in the main line of an X-ray photoelectron spectrum (XPS). It counts from the Fermi level. For a shift from a gas, the clean face's work function is added. A shift is this line less the other, so that a positive one is a higher binding energy. Its initial-state part is the change in the depth of the shell's Kohn–Sham level without a hole, and its final-state part is the rest, which is negative where the hole is better screened. Satellites, multiplets and vibrations are left out.", "method": "Plane-wave PAW DFT in VASP 6.6.1, in r²SCAN, RPBE and PBEsol, all on that one structure, with a cutoff of 450 eV, real-space projectors, Gaussian smearing of 0.15 eV, a Γ-centred 3×3 mesh, and the Coulomb kernel cut off across the vacuum. The PAW files are Ti_sv, N_GW and Br_GW. Each energy is the difference of two self-consistent total energies, with and without the hole (ΔSCF). The hole is spherical and has no spin, and the rest of the core is frozen. The runs have no spin. The electron goes to the Fermi level. Our own classical correction, for a charge and its mirror image with the calculated dipole, takes out the repulsion of the hole's periodic images. Charges are Bader's, from critic2, and count the hole's own. They're only a rough guide to a shift, since a hole makes its atom's basin swell, and the border between two atoms of one element moves easily. So a species' gain of Bader electrons overstates what the hole draws from the slab, most of all where its atom is bonded to the surface. A bond here is a distance within about 0.4 Å of the sum of two covalent radii.", "scale": "The calculation gives only differences, so each functional is made to match one measured line of each element, which no shift depends on: Ti 2p3/2 at 453.8 eV from the Fermi level in titanium (as given by the X-Ray Data Booklet); Br 3d5/2 at 77.36 eV in HBr gas (as given by Beach, 1985); N 1s at 405.52 eV in NH3 gas (as given by Jana and Herbert, 2023).", "known_errors": "Our lab check was on faces of metals, clean and with atoms or small molecules. r²SCAN missed 19 measured shifts of the substrate's own top atoms by 0.07 eV on average, or 20% of their mean size (RPBE by 0.06 eV and PBEsol by 0.06 eV), and by 0.1 at most, and had the right sign in 15 of the 15 of 0.2 eV or more. It missed 34 binding energies by 0.20 eV on average, or 0.05% (RPBE by 0.26 eV and PBEsol by 0.27 eV), and by 0.7 at most. In a change of those from one species or surface to another it missed by 0.29 eV, or 23% of the changes' mean size. That met our own marks. It had no case like this one, with such a species on this sort of substrate, so these values' errors may be larger. A transition metal's own line in a compound is less sure: r²SCAN missed 6 measured shifts of Ti, Cr, Fe and Co between gases by 0.45 eV on average, or 18% (HSE06 by 0.30 eV). The scale of Ti is set in a metallic crystal, and carries over to other materials less well. On such scales r²SCAN's binding energies of gases were off from measurements by -0.1 to +0.1 eV for Sn, -1.2 to -0.3 eV for Ti, -1.1 to -0.3 eV for Cr, +0.3 to +0.4 eV for Fe and +0.2 to +0.9 eV for Co (at most 0.3%), and no other element was tested. A distance between such a line and another element's has that error too, and shifts between like compounds should be surer. On the molecules by which we chose the PAW files, r²SCAN's shifts differed on average from those of all-electron PySCF, whose whole core relaxes, by 0.09 eV for Ti (3%; 3 molecules; 0.10 eV in the final-state part alone), 0.08 eV for Br (3%; 4 molecules; 0.01 eV in the final-state part alone) and 0.04 eV for N (1%; 8 molecules; 0.02 eV in the final-state part alone). In tests on Al, Cu or Ru, a line moved by 0.02 eV on average and 0.07 at most with the holes twice as far apart, at the same coverage (6 holes, in PBEsol); by 0.01 eV on average and 0.02 at most with a finer k-mesh (6 holes, in PBEsol); by 0.04 eV on average and 0.14 at most with a cutoff of 600 eV and exact projectors (6 holes, in r²SCAN). At the top of a tall species the holes' distance moved one by 0.11 eV. No thicker slab of a metal was tested. No shift of a surface species from a free molecule was checked against measurements, and such a one also has the error of the face's vacuum level. The lines are for this coverage, and include the field of the species in the other cells. In three PBEsol tests outside metals, a quarter of the coverage moved a line by 0.14 to 0.37 eV, or 14 to 27% of the species' change to the vacuum level. A line also depends on its structure: bonds 0.02 Å shorter moved one molecule's Hf 4f by 0.22 eV.", "substrate": {"about": "Its own lines are of a hole in a supercell of 128 atoms of the bulk crystal, at the slab's calculated lattice. The scales' crystals have lattices of their own, so even a pure metal's line can differ a little from the one that sets its scale.", "binding_energy_eV": {"Ti 2p3/2": {"RPBE": 454.75, "PBEsol": 454.76}, "N 1s": {"r²SCAN": 397.22, "RPBE": 397.22, "PBEsol": 397.43}}, "clean_face's_work_function_eV": {"r²SCAN": 2.71, "RPBE": 2.63, "PBEsol": 2.91}, "work_function_with_the_species_in_r²SCAN_eV": 4.04}, "lines": [{"line": "Ti 2p3/2", "atom": "Ti1", "which_is": "Ti in TiBr4, bonded to 4 Br, and to N of the surface", "atoms_like_it_with_itself": 1, "bond_lengths_ang": {"Br": [2.54, 2.54, 2.54, 2.54], "surface N": [1.97]}, "height_over_the_clean_face's_outermost_heavy_atom_ang": 2.1, "doubt": "So cases with and without spin compare poorly.", "binding_energy_eV": {"RPBE": 454.71, "PBEsol": 454.72}, "shifts": [{"from": "the substrate's own line", "eV": {"r²SCAN": 0.0, "RPBE": -0.04, "PBEsol": -0.03}, "initial-state_part_in_r²SCAN_eV": 0.38, "final-state_part_in_r²SCAN_eV": -0.38}, {"from": "free TiBr4's Ti bonded to 4 Br", "eV": {"RPBE": -6.4, "PBEsol": -6.13}, "initial-state_part_in_r²SCAN_eV": -3.22, "final-state_part_in_r²SCAN_eV": -3.49}], "in_r²SCAN": {"bader_charge_without_and_with_the_hole_e": [1.66, 1.3], "species'_gain_of_bader_electrons_with_the_hole": 1.27, "correction_for_the_hole's_images_already_included_eV": -0.01}}, {"line": "Br 3d5/2", "atom": "Br2", "which_is": "Br in TiBr4, bonded to Ti, and to Ti of the surface", "atoms_like_it_with_itself": 4, "bond_lengths_ang": {"Ti": [2.54], "surface Ti": [2.66]}, "height_over_the_clean_face's_outermost_heavy_atom_ang": 2.6, "binding_energy_eV": {"r²SCAN": 69.46, "RPBE": 69.45, "PBEsol": 69.42}, "shifts": [{"from": "free TiBr4's Br bonded to Ti", "eV": {"r²SCAN": -3.88, "RPBE": -3.87, "PBEsol": -3.72}, "initial-state_part_in_r²SCAN_eV": -1.94, "final-state_part_in_r²SCAN_eV": -1.94}], "in_r²SCAN": {"bader_charge_without_and_with_the_hole_e": [-0.64, -0.03], "species'_gain_of_bader_electrons_with_the_hole": 0.64, "correction_for_the_hole's_images_already_included_eV": -0.02}}, {"line": "Ti 2p3/2", "atom": "Ti3", "which_is": "surface Ti bonded to 5 N, and to Br of the species", "atoms_like_it_with_itself": 4, "bond_lengths_ang": {"N": [2.08, 2.11, 2.13, 2.14, 2.19], "species Br": [2.66]}, "height_over_the_clean_face's_outermost_heavy_atom_ang": 0.0, "binding_energy_eV": {"r²SCAN": 454.86, "RPBE": 454.86, "PBEsol": 454.86}, "shifts": [{"from": "the substrate's own line", "eV": {"r²SCAN": 0.13, "RPBE": 0.1, "PBEsol": 0.1}, "initial-state_part_in_r²SCAN_eV": 0.18, "final-state_part_in_r²SCAN_eV": -0.05}], "in_r²SCAN": {"bader_charge_without_and_with_the_hole_e": [1.8, 1.43], "correction_for_the_hole's_images_already_included_eV": 0.0}}, {"line": "N 1s", "atom": "N4", "which_is": "surface N bonded to 5 Ti, and to Ti of the species", "atoms_like_it_with_itself": 1, "bond_lengths_ang": {"Ti": [2.07, 2.19, 2.19, 2.19, 2.19], "species Ti": [1.97]}, "height_over_the_clean_face's_outermost_heavy_atom_ang": 0.1, "binding_energy_eV": {"r²SCAN": 397.61, "RPBE": 397.58, "PBEsol": 397.79}, "shifts": [{"from": "the substrate's own line", "eV": {"r²SCAN": 0.39, "RPBE": 0.37, "PBEsol": 0.36}, "initial-state_part_in_r²SCAN_eV": 0.36, "final-state_part_in_r²SCAN_eV": 0.03}], "in_r²SCAN": {"bader_charge_without_and_with_the_hole_e": [-1.86, -1.56], "correction_for_the_hole's_images_already_included_eV": 0.0}}], "agreement_of_the_functionals": {"shifts_whose_sign_they_agree_on": 4, "shifts_whose_sign_they_disagree_on": 0, "other_shifts_within_0.1_eV_of_zero_in_one_or_more": 1, "their_mean_span": "0.17 eV, or 8% of the shifts' mean size"}, "clean_face's_top_atoms'_binding_energies_in_r²SCAN_eV": ["N bonded to 5 Ti, 0.0 Å deep: 396.83", "Ti bonded to 5 N, 0.2 Å deep: 454.80", "N bonded to 6 Ti, 2.2 Å deep: 397.44", "Ti bonded to 6 N, 2.2 Å deep: 454.55"], "structure": {"about": "In Å, with z along the outward normal. The atoms with lines are numbered, and the rest of the species and the slab's nearest atoms follow.", "cell_ang": [[10.77, 0.0, 0.0], [0.0, 10.77, 0.0], [0.0, 0.0, 20.0]], "atoms": ["Ti1 0.00 0.00 0.00", "Br2 2.43 0.48 0.54", "Ti3 0.42 -2.14 -2.10", "N4 0.00 0.00 -1.97", "Br 0.48 -2.43 0.54", "Br -0.48 2.43 0.54", "Br -2.43 -0.48 0.54", "Ti 0.00 0.00 -4.03", "N 0.84 -4.18 -2.15", "N 0.41 -2.06 -4.20", "N -1.68 -2.51 -2.15", "N 2.51 -1.68 -2.15", "Ti -2.14 -0.42 -2.10", "Ti -0.42 2.14 -2.10", "Ti 2.14 0.42 -2.10", "Ti 0.83 -4.12 -4.25", "Ti -1.25 -4.57 -2.25", "Ti 2.91 -3.73 -2.24", "Ti -1.64 -2.45 -4.25", "Ti 2.45 -1.64 -4.25", "N 1.68 2.51 -2.15", "N -2.51 1.67 -2.15", "N -2.06 -0.41 -4.20", "N -0.41 2.06 -4.20", "N 2.06 0.41 -4.20", "N -0.84 -6.59 -2.15", "N 4.18 0.84 -2.15", "N -4.18 -0.84 -2.15"]}, "run_times": ["the ground state of a slab in VASP, in PBEsol and then RPBE and then r²SCAN (109 atoms): 4,959 s on 16 vCPUs (Intel Xeon).", "a core hole of a slab in VASP, in PBEsol and then RPBE and then r²SCAN, 4 runs (109 atoms): 2,370 to 3,209 s each on 16 vCPUs (Intel Xeon)."]}